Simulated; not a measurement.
{"formula": "LaUCl6", "space_group": "P-6", "property": "altermagnetism and spin splitting", "method": {"name": "r²SCAN+U (U = 1 eV on uranium)", "program": "dft", "known_error": "Its classing of a given order agreed with a second analysis for all 137 antiferromagnets in our tests, so it is as sure as the calculated order and structure."}, "notes": ["These values belong to the calculated collinear order, which may well not be the real one, and another order would have others.", "The values leave out spin–orbit coupling.", "The remaining notes are on the crystal's structure and ground state.", "The moments on uranium are the spins alone, without the orbital moment, which opposes the spin and is usually as large or larger. The real moments on uranium, and their order, may be quite different, or they may vanish.", "In our tests on UO₂, CeO₂ and CeF₃, the gap in r²SCAN+U was about 1 to 3 eV too narrow (against the measured gaps in Chen and Kaltsoyannis, J. Phys. Chem. C 126, 11426, 2022; Lukens et al., Chemical Science, 2023; and Itoh et al., Journal of Luminescence, 2009).", "With spin–orbit coupling a gap in r²SCAN+U is usually too narrow, so it needn't be nearer the real one than the gap without.", "r²SCAN+U can choose the wrong magnetic order, or give one to a crystal that really has none."], "caution": "The crystal's structure or ground state is in some doubt; see the notes after the results.", "structure": {"cell": {"a": 7.531, "c": 4.356}, "sites": [["La", "1a", 0, 0, 0], ["U", "1d", "1/3", "2/3", 0.5], ["Cl", "3j", 0.0571, 0.4211, 0], ["Cl", "3k", 0.2777, 0.2489, 0.5]], "relaxed_in": "r²SCAN+U (U = 1 eV on uranium)", "starting_structure": "a calculated one from the Open Quantum Materials Database"}, "values": {"is_altermagnet": false, "largest_spin_moment_within_a_sphere_μB": 2.78}, "ground_state": {"method": "r²SCAN+U", "program": "dft", "energy_above_hull_meV_per_atom": 0, "magnetic_order": "antiferromagnetic"}, "notes_on_the_results": {"notes": ["In the calculated order, spins are opposed in all of the U–U pairs at 4.36 Å. The real crystal's pattern can be another.", "It isn't an altermagnet, since a translation takes one spin's atoms to the other's, which makes the two spins' bands the same at every k-point. None of the orders that were searched is one.", "The remaining notes are on the crystal's structure and ground state.", "An order of the f orbitals strains the crystal by up to 0.4% and shifts atoms by up to 0.02 Å, which is averaged out in the structure that is given."]}}